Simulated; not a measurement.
{"material": "amorphous SiO₂/largely crystalline HfO₂ with an oxide layer of 75% Sr and 25% Sn", "family": "dipole layers between amorphous silica and largely crystalline hafnia", "design": {"dopant": "Sr", "codopant": "Sn", "share": 25}, "added_cations_1e14_per_cm2": {"Sn": 1.81, "Sr": 5.44}, "method": "Learned potentials made this structure. NEP89 quenched the two films, and PET-MAD relaxed them, and then, with every mass set to 25 u, melted the middle of the stack at 5000 K, held it at 3200 K for 4.5 ps, cooled it to 1400 K in 9 ps and then to 100 K, and relaxed it. r²SCAN at 500 eV (PAW, Γ point, dipole correction) then relaxed it for up to 12 steps, towards 0.12 eV/Å. Atoms tagged 0 stayed where the potentials put them, and those tagged 2 moved as one body. The undoped stacks' and crystalline oxides' values were calculated beforehand in the DFT code, with the same PAW files. A threshold shift is the vacuum step of a blank, which is the same stack with a layer of HfO₂, less this stack's.", "check_against_measurements": "This method missed its check: for six elements, differences between mean shifts were 0.32 V off, where 0.25 was allowed and predicting no change gives 0.44. That supports a large change's direction, and not its size. The other quantities are unchecked. No measured shift was compared for Sn. Measured with Sr alone, in other stacks: the most negative of five caps of unknown dose (Kirsch et al., Applied Physics Letters, 2008), whose shifts were 0.25 to 0.6 V in size (Sivasubramani et al., VLSI Symposium 2007).", "limits": "There is no silicon channel, gate metal or fixed charge, and the layer was put at the interface by hand. The potentials have no explicit long-range electrostatics. PET-MAD's energies favour large dipoles more than r²SCAN's do, so it probably exaggerates differences between layers. The slab's free faces can set its gap. The melt's height is fixed by an assumed volume for each oxide, which the added thickness mostly repeats.", "note": "This is one small glass. Its step scatters from glass to glass by 0.6 to 1.2 V, depending on the layer, so only the mean of many is a prediction. A state's shares are as the DFT code divides it among the atoms, and another division would give other shares.", "zero_of_the_shifts": "The blank only adds HfO₂ to HfO₂, which should shift nothing, yet its vacuum step lies 0.26 ± 0.05 V from that of the stack with no layer, for an unknown cause. So the zero of these shifts is unsure by about that much, and those from the blank were mostly more negative than the measured ones.", "threshold_shift_of_all_cells_V": {"mean": -0.89, "standard_error": 0.088, "cells": 121, "mean_from_the_stack_with_no_layer": -0.623}, "r2SCAN": {"vacuum_step_hafnia_less_silica_eV": 0.233, "slab_gap_eV": 3.585, "highest_filled_state_shares": {"O": 0.96, "Si": 0.0, "Hf": 0.04, "Sr": 0.0, "Sn": 0.0}, "lowest_empty_state_shares": {"O": 0.58, "Si": 0.03, "Hf": 0.14, "Sr": 0.04, "Sn": 0.22}, "threshold_shift_V": -1.117, "largest_force_left_eV_per_angstrom": 0.254, "dopants": {"Sn": {"effective_coordination_number": 5.0, "oxygen_bond_angstrom": 2.03, "share_of_its_oxygens_on_Si": 0.27, "share_of_its_oxygens_on_Hf": 0.82}, "Sr": {"effective_coordination_number": 5.36, "oxygen_bond_angstrom": 2.512, "share_of_its_oxygens_on_Si": 0.57, "share_of_its_oxygens_on_Hf": 0.57}}, "Si_O_Si_bridges": 41, "oxygens_on_one_Si": 14, "O_O_bonds": 0}, "structure_from_the_learned_potentials": {"cell_angstrom": [10.5, 10.5, 29.0], "elements": "O Si O O O O Si O O O Si O O Si O O Si Si Si O O Si O O O Si Si O Si O O O Si O O Si Si O O Si O Si O Si O O O O Si Si O O Si O O Si O O Si O O O O O O O Si O O O Si O O O Hf O O O O O Hf O O Hf O O Hf O O O Hf O O O Hf O O O Hf O Hf O O O O O O O O O O O Hf O O Hf Hf Hf O O Hf O O Hf Hf Hf Hf Hf Hf Hf O O O Hf Hf Hf O O O O O O Hf O O O O Sr O Sr O Sn Sr O Sr O Sr O Sn O Sr O", "tags": "010010001011001101110100101100110100100110001000000100100001011101101111112212221112112212212112212111222112122222112122222121222111111121111212111111111111111111", "positions_angstrom": [[7.891, 5.193, 6.313], [9.304, 1.733, 10.294], [6.822, 0.282, 8.042], [1.609, 0.13, 7.993], [1.749, 1.219, 10.256], [0.536, 1.276, 5.872], [8.693, 3.921, 6.977], [8.406, 7.182, 8.014], [2.016, 5.943, 14.636], [0.491, 7.145, 7.906], [8.909, 4.591, 10.082], [7.782, 1.882, 9.839], [2.058, 3.404, 5.363], [9.74, 7.282, 8.953], [9.643, 6.053, 10.077], [7.337, 9.161, 9.859], [4.563, 2.6, 8.251], [2.548, 7.497, 11.762], [3.543, 3.783, 10.821], [7.433, 4.645, 10.679], [5.439, 8.671, 7.746], [8.708, 9.325, 10.709], [3.94, 5.146, 5.224], [1.858, 6.798, 5.633], [2.98, 4.88, 9.717], [4.308, 0.776, 5.923], [6.05, 5.454, 10.864], [2.598, 9.104, 11.918], [6.03, 9.64, 8.896], [7.02, 7.79, 5.84], [5.709, 9.801, 15.82], [3.692, 6.983, 12.872], [7.302, 1.797, 8.309], [9.883, 8.672, 9.763], [4.41, 7.724, 5.478], [0.564, 7.515, 6.31], [7.819, 7.143, 12.788], [9.622, 7.086, 5.682], [4.414, 2.258, 5.174], [4.539, 0.382, 15.25], [9.268, 0.336, 11.169], [1.221, 1.483, 8.795], [6.127, 2.892, 8.349], [3.434, 6.524, 5.96], [9.94, 7.352, 15.868], [3.928, 3.719, 7.297], [5.436, 10.142, 5.565], [4.317, 1.161, 7.514], [8.194, 6.815, 6.434], [3.628, 3.622, 5.708], [8.135, 2.38, 7.025], [2.526, 3.391, 11.969], [0.884, 2.815, 6.292], [3.536, 6.479, 7.57], [10.085, 1.48, 8.91], [1.424, 10.497, 6.371], [8.848, 4.271, 8.538], [2.868, 0.084, 5.635], [5.616, 8.594, 6.129], [9.67, 3.29, 10.868], [0.703, 9.109, 6.052], [6.531, 6.712, 11.801], [0.94, 1.633, 14.964], [5.0, 10.01, 10.028], [10.112, 3.799, 6.204], [3.999, 2.587, 9.762], [3.794, 6.154, 9.165], [1.507, 2.741, 7.808], [5.41, 6.006, 9.453], [8.478, 8.468, 12.055], [3.439, 6.757, 14.483], [3.315, 7.332, 10.211], [3.203, 1.084, 19.988], [4.665, 6.226, 17.948], [10.132, 0.636, 22.296], [8.384, 10.02, 22.01], [10.15, 6.036, 20.237], [6.632, 9.698, 23.821], [8.383, 7.296, 21.818], [8.38, 2.046, 21.81], [8.113, 6.476, 15.546], [4.924, 4.461, 11.463], [4.238, 0.3, 13.688], [4.881, 8.55, 23.399], [1.61, 1.134, 17.838], [8.818, 6.02, 13.329], [1.381, 8.552, 23.402], [1.38, 4.773, 22.012], [5.35, 1.784, 15.595], [4.881, 10.021, 22.007], [8.381, 3.297, 23.396], [10.224, 2.674, 17.999], [8.382, 4.771, 22.01], [9.677, 8.35, 19.29], [8.296, 9.93, 19.664], [3.132, 2.005, 23.766], [3.136, 7.256, 23.774], [4.524, 8.714, 18.294], [6.631, 5.885, 22.301], [6.588, 5.902, 20.152], [8.56, 3.55, 17.118], [5.081, 0.825, 18.134], [4.879, 4.772, 22.011], [6.628, 7.257, 23.769], [6.63, 2.005, 23.764], [3.132, 6.396, 20.146], [6.97, 7.386, 16.835], [4.878, 7.297, 21.814], [1.91, 9.137, 19.063], [4.879, 2.046, 21.81], [10.128, 2.004, 23.769], [1.381, 10.022, 22.009], [3.131, 0.636, 22.295], [1.378, 7.299, 21.82], [10.027, 0.635, 20.16], [8.394, 6.662, 19.46], [8.383, 8.549, 23.4], [3.006, 4.923, 18.664], [3.13, 9.698, 23.822], [1.378, 2.049, 21.812], [4.88, 3.297, 23.396], [10.133, 9.696, 23.825], [10.129, 7.254, 23.778], [1.076, 7.516, 19.706], [10.131, 5.887, 22.304], [1.05, 1.92, 19.61], [1.38, 3.299, 23.398], [6.633, 0.634, 22.294], [3.13, 5.887, 22.303], [5.081, 7.817, 16.52], [6.755, 0.709, 20.224], [1.699, 3.742, 19.496], [4.515, 3.695, 18.96], [1.189, 2.736, 16.512], [5.152, 7.276, 19.653], [5.249, 2.038, 19.658], [6.63, 4.445, 23.824], [6.992, 8.337, 19.641], [6.923, 2.723, 18.062], [4.754, 6.111, 15.172], [1.533, 6.42, 18.021], [10.13, 4.444, 23.826], [3.247, 10.364, 18.209], [3.129, 4.445, 23.826], [3.258, 0.184, 16.215], [7.527, 4.597, 15.698], [7.121, 7.692, 14.144], [10.069, 10.392, 16.325], [10.412, 4.296, 15.858], [0.536, 4.807, 12.868], [2.603, 4.158, 16.767], [6.755, 0.973, 16.857], [2.136, 1.03, 12.756], [1.223, 6.693, 11.812], [2.803, 9.579, 9.632], [8.411, 1.75, 15.993], [5.232, 9.079, 12.41], [3.374, 8.129, 15.332], [0.834, 6.017, 16.246], [8.096, 10.284, 17.766], [5.226, 4.091, 16.395], [8.703, 5.496, 17.887]]}, "structure_after_r2SCAN": {"cell_angstrom": [10.5, 10.5, 29.0], "elements": "O Si O O O O Si O O O Si O O Si O O Si Si Si O O Si O O O Si Si O Si O O O Si O O Si Si O O Si O Si O Si O O O O Si Si O O Si O O Si O O Si O O O O O O O Si O O O Si O O O Hf O O O O O Hf O O Hf O O Hf O O O Hf O O O Hf O O O Hf O Hf O O O O O O O O O O O Hf O O Hf Hf Hf O O Hf O O Hf Hf Hf Hf Hf Hf Hf O O O Hf Hf Hf O O O O O O Hf O O O O Sr O Sr O Sn Sr O Sr O Sr O Sn O Sr O", "tags": "010010001011001101110100101100110100100110001000000100100001011101101111112212221112112212212112212111222112122222112122222121222111111121111212111111111111111111", "positions_angstrom": [[7.891, 5.193, 6.313], [9.316, 1.741, 10.296], [6.822, 0.282, 8.042], [1.609, 0.13, 7.993], [1.75, 1.249, 10.254], [0.536, 1.276, 5.872], [8.693, 3.921, 6.977], [8.406, 7.182, 8.014], [2.342, 6.258, 14.55], [0.491, 7.145, 7.906], [8.951, 4.592, 10.08], [7.797, 1.902, 9.828], [2.058, 3.404, 5.363], [9.74, 7.282, 8.953], [9.683, 6.05, 10.057], [7.317, 9.145, 9.865], [4.563, 2.6, 8.251], [2.608, 7.479, 11.685], [3.624, 3.786, 10.818], [7.484, 4.671, 10.678], [5.439, 8.671, 7.746], [8.684, 9.338, 10.727], [3.94, 5.146, 5.224], [1.858, 6.798, 5.633], [3.065, 4.881, 9.722], [4.308, 0.776, 5.923], [6.103, 5.464, 10.898], [2.712, 9.074, 11.933], [6.03, 9.64, 8.896], [7.02, 7.79, 5.84], [6.316, 9.954, 15.421], [3.864, 6.834, 12.565], [7.302, 1.797, 8.309], [9.851, 8.658, 9.792], [4.41, 7.724, 5.478], [0.564, 7.515, 6.31], [7.864, 7.17, 12.845], [9.622, 7.086, 5.682], [4.414, 2.258, 5.174], [5.144, 0.536, 14.86], [9.254, 0.34, 11.152], [1.221, 1.483, 8.795], [6.127, 2.892, 8.349], [3.434, 6.524, 5.96], [10.445, 7.613, 15.564], [3.928, 3.719, 7.297], [5.436, 10.142, 5.565], [4.317, 1.161, 7.514], [8.194, 6.815, 6.434], [3.628, 3.622, 5.708], [8.135, 2.38, 7.025], [2.62, 3.417, 11.976], [0.884, 2.815, 6.292], [3.536, 6.479, 7.57], [10.088, 1.473, 8.903], [1.424, 10.497, 6.371], [8.848, 4.271, 8.538], [2.868, 0.084, 5.635], [5.616, 8.594, 6.129], [9.705, 3.292, 10.85], [0.703, 9.109, 6.052], [6.602, 6.682, 11.88], [1.369, 1.61, 14.731], [4.99, 10.046, 9.994], [10.112, 3.799, 6.204], [4.017, 2.569, 9.763], [3.828, 6.176, 9.156], [1.507, 2.741, 7.808], [5.436, 6.08, 9.519], [8.386, 8.559, 12.114], [3.821, 6.827, 14.224], [3.252, 7.376, 10.084], [3.81, 1.226, 19.594], [5.22, 6.38, 17.52], [10.741, 0.856, 21.884], [8.993, 10.24, 21.597], [10.694, 6.301, 19.796], [7.241, 9.918, 23.408], [8.992, 7.517, 21.405], [8.988, 2.267, 21.397], [8.665, 6.573, 15.494], [5.024, 4.404, 11.447], [4.755, 0.511, 13.316], [5.49, 8.771, 22.986], [2.226, 1.333, 17.473], [9.015, 6.161, 13.296], [1.989, 8.773, 22.989], [1.989, 4.994, 21.599], [5.997, 1.912, 15.185], [5.49, 10.241, 21.594], [8.99, 3.518, 22.983], [10.812, 2.905, 17.707], [8.991, 4.992, 21.597], [10.271, 8.606, 18.825], [8.886, 10.166, 19.31], [3.741, 2.226, 23.353], [3.745, 7.477, 23.362], [5.132, 8.862, 17.789], [7.24, 6.106, 21.888], [7.228, 6.116, 19.677], [9.091, 3.589, 16.808], [5.677, 0.991, 17.73], [5.488, 4.993, 21.598], [7.237, 7.478, 23.356], [7.239, 2.226, 23.351], [3.752, 6.614, 19.735], [7.589, 7.467, 16.902], [5.486, 7.518, 21.402], [2.432, 9.303, 18.484], [5.488, 2.267, 21.397], [10.736, 2.224, 23.356], [1.99, 10.242, 21.596], [3.74, 0.856, 21.882], [1.987, 7.52, 21.407], [10.645, 0.836, 19.757], [8.956, 6.971, 18.967], [8.992, 8.77, 22.988], [3.58, 5.104, 18.272], [3.739, 9.919, 23.409], [1.986, 2.269, 21.399], [5.489, 3.518, 22.983], [10.742, 9.917, 23.412], [10.737, 7.475, 23.365], [1.662, 7.721, 19.324], [10.74, 6.108, 21.891], [1.681, 2.126, 19.249], [1.988, 3.52, 22.985], [7.242, 0.855, 21.881], [3.739, 6.108, 21.89], [5.747, 7.866, 16.041], [7.355, 0.922, 19.821], [2.312, 3.952, 19.181], [5.088, 3.862, 18.549], [1.684, 2.843, 16.163], [5.757, 7.468, 19.196], [5.84, 2.221, 19.255], [7.239, 4.666, 23.411], [7.578, 8.604, 19.355], [7.494, 2.837, 17.775], [5.079, 6.086, 14.89], [2.126, 6.606, 17.685], [10.739, 4.665, 23.413], [3.86, 10.521, 17.79], [3.738, 4.666, 23.413], [3.847, 0.356, 15.809], [7.97, 4.74, 15.585], [7.217, 7.629, 14.274], [10.849, 10.221, 16.227], [10.897, 4.378, 15.41], [0.708, 4.81, 12.865], [3.095, 4.249, 16.433], [7.35, 1.072, 16.474], [2.464, 1.031, 12.696], [1.252, 6.738, 11.759], [2.801, 9.625, 9.655], [8.992, 1.946, 15.668], [5.313, 9.023, 12.282], [4.178, 8.345, 14.707], [1.118, 6.112, 16.115], [8.695, 10.431, 17.379], [5.687, 4.128, 16.05], [9.611, 5.764, 17.342]]}, "run_times": ["melt and quench of 2 cells with the learned potential PET-MAD, 64 runs (162 atoms): 2,131 to 4,715 s each on 4 vCPUs (AMD EPYC, Intel Xeon).", "r²SCAN relaxation, 127 runs (162 atoms): 116 to 2,075 s each on 16 vCPUs (AMD EPYC, Intel Xeon).", "HSE06 single point, 3 runs (162 atoms): 518 to 958 s each on 16 vCPUs (AMD EPYC)."]}